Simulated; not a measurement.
{"material": "amorphous SiO₂/largely crystalline HfO₂ with an oxide layer of 75% Ag and 25% Mo", "family": "dipole layers between amorphous silica and largely crystalline hafnia", "design": {"dopant": "Mo", "codopant": "Ag", "share": 75}, "added_cations_1e14_per_cm2": {"Ag": 5.44, "Mo": 1.81}, "method": "Learned potentials made this structure. NEP89 quenched the two films, and PET-MAD relaxed them, and then, with every mass set to 25 u, melted the middle of the stack at 5000 K, held it at 3200 K for 4.5 ps, cooled it to 1400 K in 9 ps and then to 100 K, and relaxed it. r²SCAN at 500 eV (PAW, Γ point, dipole correction) then relaxed it for up to 12 steps, towards 0.12 eV/Å. Atoms tagged 0 stayed where the potentials put them, and those tagged 2 moved as one body. The undoped stacks' and crystalline oxides' values were calculated beforehand in the DFT code, with the same PAW files. A threshold shift is the vacuum step of a blank, which is the same stack with a layer of HfO₂, less this stack's.", "check_against_measurements": "This method missed its check: for six elements, differences between mean shifts were 0.32 V off, where 0.25 was allowed and predicting no change gives 0.44. That supports a large change's direction, and not its size. The other quantities are unchecked. No measured shift was compared for Ag. No measured shift was compared for Mo.", "limits": "There is no silicon channel, gate metal or fixed charge, and the layer was put at the interface by hand. The potentials have no explicit long-range electrostatics. PET-MAD's energies favour large dipoles more than r²SCAN's do, so it probably exaggerates differences between layers. The slab's free faces can set its gap. The melt's height is fixed by an assumed volume for each oxide, which the added thickness mostly repeats.", "note": "This is one small glass. Its step scatters from glass to glass by 0.6 to 1.2 V, depending on the layer, so only the mean of many is a prediction. A state's shares are as the DFT code divides it among the atoms, and another division would give other shares.", "zero_of_the_shifts": "The blank only adds HfO₂ to HfO₂, which should shift nothing, yet its vacuum step lies 0.26 ± 0.05 V from that of the stack with no layer, for an unknown cause. So the zero of these shifts is unsure by about that much, and those from the blank were mostly more negative than the measured ones.", "threshold_shift_of_all_cells_V": {"mean": -0.892, "standard_error": 0.084, "cells": 124, "mean_from_the_stack_with_no_layer": -0.617}, "r2SCAN": {"vacuum_step_hafnia_less_silica_eV": -0.681, "slab_gap_eV": 1.255, "highest_filled_state_shares": {"O": 0.4, "Si": 0.02, "Hf": 0.01, "Mo": 0.0, "Ag": 0.57}, "lowest_empty_state_shares": {"O": 0.36, "Si": 0.0, "Hf": 0.04, "Mo": 0.6, "Ag": 0.0}, "threshold_shift_V": -1.159, "largest_force_left_eV_per_angstrom": 0.382, "dopants": {"Ag": {"effective_coordination_number": 3.45, "oxygen_bond_angstrom": 2.342, "share_of_its_oxygens_on_Si": 0.74, "share_of_its_oxygens_on_Hf": 0.53}, "Mo": {"effective_coordination_number": 4.33, "oxygen_bond_angstrom": 1.825, "share_of_its_oxygens_on_Si": 0.2, "share_of_its_oxygens_on_Hf": 0.7}}, "Si_O_Si_bridges": 43, "oxygens_on_one_Si": 11, "O_O_bonds": 0}, "structure_from_the_learned_potentials": {"cell_angstrom": [10.5, 10.5, 29.0], "elements": "O Si O Si O O Si Si O Si O Si O O O O Si O O O O Si Si O O O Si O O O O O Si O O O O Si O O O O Si O O Si Si Si O O O Si O O Si O O O O O O Si Si O O O O O Si Si Si Si O Hf O O Hf O O O Hf Hf O O O Hf O Hf O Hf O O Hf O O O O Hf O O O O O Hf Hf O O Hf Hf O O Hf Hf O Hf O O Hf O O O O O O O O Hf O Hf O Hf O O O O O O Hf O O O Hf Hf Hf Mo O O O Mo O Ag Ag O O O Ag O Ag O Ag Ag", "tags": "00111000011111000101011110011001010101110110101111110011011000000000001111222222211212111121222212111111212122222222212111122221112212121111211111111111111111111", "positions_angstrom": [[10.264, 2.8, 5.426], [2.263, 7.018, 6.97], [7.886, 3.964, 11.23], [7.277, 0.033, 12.227], [4.277, 7.021, 10.593], [3.798, 2.827, 8.215], [10.419, 5.594, 7.465], [8.931, 3.667, 5.934], [3.517, 6.931, 5.967], [2.679, 6.012, 12.633], [5.57, 1.779, 9.91], [4.28, 2.766, 9.796], [8.821, 5.515, 13.081], [2.707, 9.427, 15.093], [2.628, 7.058, 8.55], [5.298, 7.05, 7.791], [6.586, 6.3, 8.383], [9.57, 0.55, 14.745], [7.691, 7.498, 8.448], [8.805, 6.474, 10.621], [1.378, 5.684, 6.787], [5.967, 1.9, 16.519], [2.248, 9.062, 13.62], [9.363, 2.361, 9.936], [1.203, 0.291, 10.777], [4.754, 1.205, 6.274], [3.985, 2.627, 6.61], [6.766, 10.056, 10.725], [10.347, 8.881, 16.205], [5.816, 10.239, 8.244], [1.142, 0.468, 6.056], [4.175, 5.432, 12.557], [9.658, 3.0, 8.496], [2.85, 10.254, 12.626], [2.437, 2.69, 6.062], [4.044, 10.2, 10.284], [10.167, 6.987, 8.242], [7.996, 5.526, 11.694], [4.532, 4.186, 10.473], [6.013, 0.207, 13.167], [7.506, 3.908, 5.148], [1.832, 8.417, 10.522], [5.562, 0.136, 9.805], [3.308, 9.922, 7.366], [10.089, 3.161, 12.477], [5.055, 7.336, 6.203], [0.733, 9.465, 9.943], [9.06, 7.469, 9.361], [6.297, 5.738, 9.84], [8.108, 1.428, 12.052], [9.72, 8.848, 9.98], [5.142, 5.665, 11.109], [1.452, 8.335, 6.462], [1.031, 9.946, 8.462], [2.732, 7.126, 10.137], [3.134, 2.011, 10.812], [5.306, 8.948, 5.98], [2.029, 5.96, 11.078], [6.472, 5.938, 12.175], [5.923, 6.235, 5.338], [10.247, 4.506, 8.648], [1.723, 9.815, 7.041], [6.281, 4.722, 5.909], [6.855, 5.044, 7.399], [4.933, 3.802, 5.981], [8.547, 2.899, 7.317], [9.44, 5.187, 6.244], [0.447, 2.175, 7.911], [0.943, 2.064, 6.341], [4.836, 10.209, 6.938], [2.813, 0.389, 11.128], [8.889, 2.712, 11.472], [2.464, 5.342, 18.076], [7.56, 4.273, 18.238], [0.545, 6.653, 23.788], [0.54, 9.094, 23.85], [9.294, 2.707, 23.427], [2.29, 6.702, 21.83], [4.04, 6.652, 23.787], [2.292, 1.454, 21.846], [2.291, 7.948, 23.419], [2.159, 6.923, 19.56], [7.655, 5.615, 16.638], [9.291, 9.427, 22.037], [3.764, 5.392, 20.159], [5.794, 2.706, 23.428], [2.129, 2.974, 18.47], [5.833, 1.178, 19.718], [5.213, 8.423, 16.841], [0.554, 9.467, 18.038], [5.788, 6.706, 21.829], [9.57, 3.334, 18.599], [0.544, 5.289, 22.312], [2.292, 4.172, 22.03], [7.542, 9.095, 23.852], [0.542, 3.851, 23.846], [5.875, 9.871, 18.771], [9.291, 7.95, 23.42], [10.263, 6.375, 15.008], [2.162, 8.079, 17.855], [5.072, 1.787, 17.895], [3.816, 7.984, 19.78], [4.066, 2.799, 20.038], [9.391, 6.792, 19.716], [4.042, 0.041, 22.328], [0.536, 0.666, 20.142], [9.294, 6.702, 21.833], [9.092, 6.97, 16.415], [7.543, 0.042, 22.33], [5.793, 4.177, 22.033], [7.543, 1.409, 23.805], [2.292, 2.704, 23.428], [0.542, 0.041, 22.329], [9.296, 4.172, 22.028], [7.545, 5.289, 22.309], [0.545, 1.407, 23.805], [4.04, 9.093, 23.848], [9.11, 1.495, 19.662], [4.043, 1.407, 23.803], [3.959, 0.208, 20.144], [5.383, 4.528, 18.165], [7.164, 2.991, 16.685], [0.226, 3.773, 15.871], [5.793, 9.431, 22.04], [7.545, 3.852, 23.843], [5.792, 1.458, 21.846], [5.791, 7.949, 23.419], [2.668, 7.557, 13.154], [6.96, 9.226, 17.263], [4.948, 2.374, 15.363], [4.042, 5.288, 22.311], [2.291, 9.427, 22.037], [7.853, 5.48, 19.874], [9.293, 1.453, 21.847], [0.566, 9.068, 13.535], [7.54, 6.654, 23.783], [8.448, 8.023, 18.217], [0.644, 4.254, 17.732], [10.119, 6.003, 17.897], [0.55, 5.581, 20.176], [4.041, 3.85, 23.844], [10.405, 4.662, 14.038], [2.378, 1.382, 19.724], [3.91, 9.173, 18.294], [3.818, 4.174, 18.872], [2.265, 0.092, 18.136], [7.277, 2.622, 19.44], [8.376, 9.474, 12.93], [9.504, 9.396, 14.45], [8.016, 8.496, 15.416], [3.54, 0.823, 15.292], [1.415, 3.587, 11.058], [1.73, 5.021, 13.461], [9.482, 0.337, 18.078], [7.636, 0.275, 20.259], [5.243, 2.405, 13.14], [6.775, 0.474, 16.341], [5.288, 9.227, 14.637], [0.411, 8.232, 19.66], [9.195, 1.991, 16.35], [6.692, 5.593, 14.552]]}, "structure_after_r2SCAN": {"cell_angstrom": [10.5, 10.5, 29.0], "elements": "O Si O Si O O Si Si O Si O Si O O O O Si O O O O Si Si O O O Si O O O O O Si O O O O Si O O O O Si O O Si Si Si O O O Si O O Si O O O O O O Si Si O O O O O Si Si Si Si O Hf O O Hf O O O Hf Hf O O O Hf O Hf O Hf O O Hf O O O O Hf O O O O O Hf Hf O O Hf Hf O O Hf Hf O Hf O O Hf O O O O O O O O Hf O Hf O Hf O O O O O O Hf O O O Hf Hf Hf Mo O O O Mo O Ag Ag O O O Ag O Ag O Ag Ag", "tags": "00111000011111000101011110011001010101110110101111110011011000000000001111222222211212111121222212111111212122222222212111122221112212121111211111111111111111111", "positions_angstrom": [[10.264, 2.8, 5.426], [2.263, 7.018, 6.97], [7.785, 4.058, 11.165], [7.297, 0.176, 12.07], [4.255, 7.086, 10.569], [3.798, 2.827, 8.215], [10.419, 5.594, 7.465], [8.931, 3.667, 5.934], [3.517, 6.931, 5.967], [2.644, 6.111, 12.659], [5.577, 1.84, 9.892], [4.271, 2.802, 9.786], [8.573, 5.575, 13.085], [2.726, 9.57, 15.115], [2.628, 7.058, 8.55], [5.298, 7.05, 7.791], [6.586, 6.3, 8.383], [9.656, 0.951, 14.324], [7.691, 7.498, 8.448], [8.786, 6.527, 10.629], [1.378, 5.684, 6.787], [5.657, 2.362, 16.06], [2.258, 9.156, 13.627], [9.349, 2.41, 9.943], [1.23, 0.333, 10.774], [4.754, 1.205, 6.274], [3.985, 2.627, 6.61], [6.873, 10.146, 10.574], [10.131, 9.346, 15.959], [5.816, 10.239, 8.244], [1.142, 0.468, 6.056], [4.112, 5.476, 12.534], [9.658, 3.0, 8.496], [2.91, 10.32, 12.626], [2.437, 2.69, 6.062], [4.078, 10.244, 10.28], [10.167, 6.987, 8.242], [7.865, 5.624, 11.646], [4.476, 4.239, 10.445], [5.944, 0.402, 12.866], [7.506, 3.908, 5.148], [1.854, 8.482, 10.517], [5.581, 0.199, 9.776], [3.308, 9.922, 7.366], [10.051, 3.414, 12.401], [5.055, 7.336, 6.203], [0.735, 9.508, 9.952], [9.063, 7.497, 9.354], [6.271, 5.746, 9.829], [8.068, 1.617, 12.028], [9.732, 8.872, 9.969], [5.074, 5.726, 11.08], [1.452, 8.335, 6.462], [1.031, 9.946, 8.462], [2.71, 7.172, 10.132], [3.14, 2.046, 10.793], [5.306, 8.948, 5.98], [1.994, 6.052, 11.104], [6.358, 6.064, 12.118], [5.923, 6.235, 5.338], [10.247, 4.506, 8.648], [1.723, 9.815, 7.041], [6.281, 4.722, 5.909], [6.855, 5.044, 7.399], [4.933, 3.802, 5.981], [8.547, 2.899, 7.317], [9.44, 5.187, 6.244], [0.447, 2.175, 7.911], [0.943, 2.064, 6.341], [4.836, 10.209, 6.938], [2.844, 0.43, 11.115], [8.866, 2.878, 11.434], [2.152, 5.754, 17.637], [7.154, 4.694, 17.892], [0.154, 7.073, 23.335], [0.149, 9.514, 23.396], [8.904, 3.126, 22.973], [1.9, 7.122, 21.376], [3.65, 7.071, 23.333], [1.901, 1.874, 21.392], [1.9, 8.368, 22.965], [1.832, 7.357, 19.111], [7.428, 5.988, 16.326], [8.901, 9.847, 21.583], [3.409, 5.809, 19.738], [5.403, 3.126, 22.974], [1.761, 3.411, 18.138], [5.364, 1.554, 19.211], [5.139, 8.631, 16.279], [0.177, 9.95, 17.869], [5.398, 7.126, 21.375], [9.145, 3.732, 18.309], [0.153, 5.709, 21.858], [1.901, 4.592, 21.576], [7.152, 9.514, 23.398], [0.152, 4.271, 23.392], [5.241, 10.357, 18.081], [8.901, 8.37, 22.966], [10.079, 6.827, 14.705], [1.587, 8.433, 17.39], [4.691, 2.34, 17.382], [3.533, 8.332, 18.946], [3.739, 3.219, 19.581], [9.026, 7.239, 19.295], [3.651, 0.461, 21.874], [0.153, 0.977, 19.614], [8.904, 7.122, 21.379], [8.766, 7.361, 16.032], [7.153, 0.462, 21.876], [5.403, 4.597, 21.579], [7.153, 1.829, 23.351], [1.902, 3.124, 22.974], [0.151, 0.461, 21.875], [8.905, 4.592, 21.574], [7.155, 5.708, 21.855], [0.155, 1.827, 23.351], [3.65, 9.513, 23.394], [8.65, 1.881, 19.22], [3.653, 1.827, 23.35], [3.591, 0.677, 19.814], [5.03, 5.021, 17.731], [6.818, 3.506, 16.194], [-0.172, 4.166, 15.769], [5.403, 9.851, 21.586], [7.155, 4.271, 23.389], [5.402, 1.878, 21.392], [5.401, 8.369, 22.965], [2.708, 7.657, 13.2], [6.713, 9.704, 16.899], [4.753, 2.761, 14.771], [3.651, 5.708, 21.857], [1.9, 9.847, 21.583], [7.484, 5.913, 19.482], [8.902, 1.873, 21.393], [0.631, 9.268, 13.412], [7.15, 7.074, 23.329], [8.129, 8.471, 17.878], [0.242, 4.725, 17.624], [9.848, 6.539, 17.532], [0.195, 5.886, 19.696], [3.651, 4.27, 23.39], [10.258, 4.998, 13.959], [2.036, 1.76, 19.28], [3.473, 9.348, 17.294], [3.476, 4.606, 18.448], [1.95, 0.455, 17.705], [6.85, 2.982, 18.979], [8.406, 9.641, 12.706], [9.532, 9.765, 14.23], [7.862, 9.003, 15.138], [3.472, 1.091, 14.828], [1.496, 3.596, 11.232], [1.664, 5.187, 13.511], [8.986, 0.701, 17.646], [7.164, 0.621, 19.759], [5.77, 2.783, 12.777], [6.517, 0.966, 15.958], [5.354, 9.36, 14.198], [0.097, 8.625, 19.418], [8.761, 2.334, 15.796], [6.22, 5.187, 14.369]]}, "run_times": ["melt and quench of 2 cells with the learned potential PET-MAD, 64 runs (161 atoms): 1,907 to 6,423 s each on 4 vCPUs (AMD EPYC, Intel Xeon).", "r²SCAN relaxation, 124 runs (161 atoms): 119 to 1,151 s each on 16 vCPUs (AMD EPYC, Intel Xeon).", "HSE06 single point, 4 runs (161 atoms): 482 to 932 s each on 16 vCPUs (AMD EPYC, Intel Xeon)."]}